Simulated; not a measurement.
{"material": "amorphous Hf₆₁Si₂₄Zr₁₅ oxynitride with 23% N", "nominal_atomic_percent": {"Hf": 21.83, "N": 14.77, "O": 49.44, "Si": 8.59, "Zr": 5.37}, "how_its_cells_were_made": "The learned potential PET-MAD-S 1.6 cooled 6 melts of about 97 atoms (starting temperature 4100 to 4400 K) at 91 to 97 K/ps, with its pressure corrected to DFT's, to 45% of their starting temperature, and then to 300 K in a few ps. VASP, in r²SCAN+rVV10 without spin, then relaxed each glass's atoms and volume at 0 K. Springs kept the hot anions from pairing. So fast a quench leaves more disorder than a real glass has, and the composition may really crystallise or unmix.", "cell": "Number 3 of 6. One cell's values scatter about the glass's.", "atoms_in_the_cell": {"Hf": 21, "N": 14, "O": 49, "Si": 9, "Zr": 5}, "structure": {"method": "A learned potential's quench, last relaxed in r²SCAN+rVV10 by our DFT code.", "cubic_cell_side_angstrom": 10.697, "positions_angstrom": {"Hf": [[0.45, 10.38, 5.19], [4.79, 2.53, 9.41], [1.9, 8.29, 3.4], [9.39, 7.79, 3.67], [6.17, 4.99, 8.14], [3.33, 0.61, 4.16], [1.0, 6.39, 5.87], [8.5, 5.67, 6.26], [10.12, 2.79, 5.53], [8.87, 3.14, 9.23], [2.54, 1.5, 7.2], [0.77, 5.75, 1.57], [9.15, 0.11, 0.96], [8.01, 10.67, 3.99], [3.8, 7.31, 0.87], [2.96, 0.92, 1.03], [7.56, 3.04, 1.19], [5.66, 10.26, 6.78], [7.25, 8.22, 9.64], [6.08, 0.36, 1.39], [2.08, 4.46, 9.32]], "N": [[9.28, 2.1, 0.34], [7.78, 1.16, 2.2], [8.69, 1.91, 7.49], [0.53, 3.56, 1.6], [2.45, 10.36, 6.04], [0.85, 0.77, 0.55], [3.2, 2.77, 0.06], [6.61, 6.98, 8.07], [0.26, 8.44, 4.8], [0.51, 1.58, 6.82], [4.26, 8.69, 7.27], [1.75, 10.35, 3.4], [3.3, 3.28, 8.01], [4.68, 7.83, 9.75]], "O": [[6.18, 5.18, 5.93], [10.17, 0.31, 9.14], [3.47, 2.17, 5.49], [6.07, 2.94, 7.28], [3.23, 9.59, 0.43], [8.19, 4.63, 8.02], [2.99, 5.5, 0.21], [4.89, 9.92, 4.78], [1.88, 7.46, 1.55], [8.22, 6.24, 4.37], [1.6, 7.99, 7.3], [6.43, 9.54, 2.76], [9.36, 9.6, 2.57], [1.25, 5.57, 7.89], [5.74, 7.44, 4.33], [6.39, 9.76, 8.48], [4.81, 4.13, 3.9], [0.56, 6.45, 3.57], [9.78, 10.04, 6.74], [4.27, 5.86, 7.68], [7.07, 2.51, 9.91], [0.41, 3.16, 9.58], [9.47, 6.54, 1.78], [9.63, 1.02, 4.51], [5.36, 4.4, 9.86], [4.39, 0.41, 2.45], [4.93, 5.97, 1.94], [2.41, 4.74, 2.7], [4.51, 0.75, 7.83], [2.8, 2.24, 2.69], [0.49, 5.92, 10.28], [2.81, 7.7, 5.13], [2.24, 0.27, 8.96], [6.9, 0.92, 5.67], [8.51, 4.67, 0.03], [5.63, 2.61, 1.46], [7.16, 7.02, 0.58], [2.47, 5.05, 5.52], [8.06, 3.34, 5.41], [10.26, 4.78, 5.78], [7.42, 4.86, 2.21], [3.98, 8.41, 2.71], [0.88, 8.92, 9.88], [7.49, 10.01, 0.22], [0.89, 2.94, 4.26], [8.11, 8.93, 4.78], [9.83, 6.92, 6.97], [4.86, 0.68, 10.45], [9.11, 7.93, 9.43]], "Si": [[1.59, 3.33, 2.9], [2.77, 8.73, 6.43], [5.26, 8.79, 3.63], [0.91, 10.5, 9.8], [9.9, 0.7, 7.56], [7.36, 2.32, 6.48], [4.91, 7.31, 8.11], [8.15, 5.87, 1.08], [0.23, 2.43, 0.4]], "Zr": [[4.06, 4.16, 5.92], [4.09, 9.79, 9.34], [6.2, 5.59, 3.85], [0.18, 7.29, 8.8], [4.11, 4.11, 1.6]]}}, "density": {"method": "The volume that VASP's r²SCAN+rVV10 gave after the learned potential's quench.", "known_error": "It was 4% from the measured density (root mean square) in 45 oxide glasses and dense films.", "g_per_cm3": 7.38}, "thermal_conductivity": {"method": "Calculated by the harmonic theory of Allen and Feldman, in r²SCAN+rVV10 without spin, by our plane-wave PAW DFT code. That relaxed the cell's atoms again at its volume, to 0.003 eV/Å, and found its force constants by perturbation theory, at 500 eV and Γ. They were interpolated to 4×4×4 wavevectors, with the long-ranged forces of the Born charges. A mode's diffusivity sums its couplings to the others by the heat flux, and we gave that sum's delta function a Gaussian's standard deviation of 1.3 meV, which is four spacings of the lower half of the modes. The modes have Bose–Einstein statistics, and the structure is frozen at every temperature. Anharmonicity, the long free paths of sound waves, any electrons' heat and a film's interfaces are left out.", "known_error": "It usually reads low, and it failed its check on films. For about 55 bulk oxide glasses at room temperature, it gave a median 0.8 of the measured value, and 0.65 to 1.1 for eight in ten. About a quarter of those were measured as diffusivities, which we multiplied by our own heat capacities. For 19 oxide and nitride films the median was 0.8 too, but that range was 0.5 to 1.6, and it predicted the changes between one laboratory's films no better than assuming none. In–Zn and In–Ga–Zn oxides read 0.45 to 0.75, and no oxide of Hf or Zr could be checked. Other temperatures are nearly unchecked, and the cold values can be much lower still, as Si₃N₄'s was at 100 K.", "at_300_k_w_per_m_k": 0.709, "along_x_y_and_z_at_300_k_w_per_m_k": [0.697, 0.728, 0.701], "by_temperature_w_per_m_k": {"100 K": 0.347, "150 K": 0.479, "200 K": 0.58, "250 K": 0.654, "300 K": 0.709, "400 K": 0.779, "500 K": 0.82, "600 K": 0.845}}, "dielectric_response": {"method": "Perturbation theory in r²SCAN+rVV10 by our DFT code, on a shifted 2×2×2 mesh, with the ions' part from the harmonic modes at Γ. One soft mode can dominate that part in a cell.", "known_error": "These weren't themselves checked against measurements. In 356 oxide cells both constants were a median 2% above those of a method in VASP, whose static constant erred by about 25% against measured oxides. That one was 1.6 to 1.8 times too high for five of nine films with much La or Zr, and only 0.4 to 0.6 of the four highest measured constants, those of Nb₂O₅, SrTa₂O₆, LaLuO₃ and a bismuth borate.", "electronic_dielectric_constant": 4.47, "static_dielectric_constant": 17.1, "mean_born_charges_e": {"Hf": 4.79, "N": -2.83, "O": -2.37, "Si": 3.38, "Zr": 4.99}}, "run_times": ["r²SCAN+rVV10 relaxation, perturbation theory with a field and Allen–Feldman sums in our DFT code (98 atoms): 675 s on 16 vCPUs (AMD EPYC)."]}